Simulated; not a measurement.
{"formula": "ScPd6Au5", "space_group": "Immm", "property": "plasma frequency and Fermi velocity", "method": {"name": "r²SCAN", "program": "The DFT code and BoltzTraP2 26.3.1", "known_error": "In our tests on 28 metals, its plasma frequencies missed the measured ones by 13% in the median and were mostly too high, most of all in the magnets Fe and FeSn, at 1.7 and 2.6 times the measured."}, "notes": ["BoltzTraP2 interpolated the bands from 1272 irreducible k-points. The sums over the Fermi surface are at 300 K, without spin–orbit coupling. The plasma frequency is Drude's, unscreened. All electrons are taken to have one mean free path λ, which isn't calculated. Correlations that make electrons heavier are left out."], "structure": {"cell": {"a": 4.135, "b": 7.678, "c": 12.276}, "sites": [["Sc", "2a", 0, 0, 0], ["Pd", "4h", 0, 0.252, 0.5], ["Pd", "8l", 0, 0.2482, 0.1654], ["Au", "2d", 0.5, 0, 0.5], ["Au", "4i", 0, 0, 0.3332], ["Au", "4j", 0.5, 0, 0.1648]], "relaxed_in": "r²SCAN", "starting_structure": "a calculated one from the Alexandria database"}, "values": {"plasma_frequency_eV": 4.29, "rms_fermi_velocity_1e5_m_per_s": 6.62, "resistivity_times_mean_free_path_1e-16_ohm_m2": 18.9, "lowest_plasma_frequency_eV": 3.9, "highest_plasma_frequency_eV": 4.56, "resistivity_times_mean_free_path_along_best_axis_1e-16_ohm_m2": 16.7, "resistivity_times_mean_free_path_along_worst_axis_1e-16_ohm_m2": 22.6}, "ground_state": {"method": "r²SCAN", "program": "dft", "energy_above_hull_meV_per_atom": 0, "magnetic_order": "none"}, "notes_on_the_results": {"notes": ["The plasma frequency is 4.56 eV along b, 4.38 along a and 3.90 along c, with a root mean square of 4.29. On their own k-mesh, these sums have 0.26 states per eV and atom at the Fermi level.", "The resistivity times λ is 16.7 × 10⁻¹⁶ Ω m² along b, 18.3 along a and 22.6 along c, with a harmonic mean of 18.9."]}, "run_times": {"this_property": ["r²SCAN single point with band energies, 8 runs (12 atoms, 288 k-points): from 11 s (bands at 76 k-points) to 38 s (bands at 636 k-points) on 16 vCPUs (AMD EPYC), summing to 3.5 min.", "BoltzTraP2, band interpolation and Boltzmann transport, 4 runs (12 atoms, 7 bands): from 7 s (76 irreducible k-points) to 14 s (1,272 irreducible k-points) on 4 vCPUs, summing to 37 s.", "Together these used 58 vCPU-minutes."]}}